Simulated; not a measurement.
{"formula": "Sr2GaTcO6", "space_group": "Fm-3m", "property": "relaxed structure and formation energy", "method": {"name": "r²SCAN", "program": "dft", "known_error": "On oxides and halides in our tests, it missed measured formation enthalpies by 0.07 eV per atom and volumes by 1% on average. Its competing phases and elements may have used any of our builds. Put on one zero, their energies agreed within 0.13 meV per atom in nine of ten, but about one magnetic run in fifty ended in another state."}, "notes": ["A learned potential took the relaxation's first steps, and DFT finished it. No distortion of lower symmetry was looked for, except any that an order of spins or orbitals brings, so the crystal may be unstable against one.", "The hull is built from a list of measured and predicted phases of these elements, in the same method. Most of those were relaxed by a learned potential and then loosely by DFT, which in a few left the potential's cell as it was.", "In our tests the cohesive energies of 22 transition metals missed by 0.4 eV per atom on average, and a compound carries its elements' errors in proportion.", "The density takes Tc's mass number as 98.", "The states at the Fermi level are averaged over about 0.1 eV.", "Our list of phases has no other structure of this formula, so none was compared.", "Technetium has no stable isotope, so this crystal is radioactive.", "Without a U, r²SCAN can turn an insulating oxide or halide with moments into a metal.", "r²SCAN can give a metal moments that are too large, or that the real one lacks, and can choose the wrong order."], "caution": "Some of these results are doubtful; see the notes after them.", "structure": {"cell": {"a": 7.816}, "sites": [["Sr", "8c", 0.25, 0.25, 0.25], ["Ga", "4a", 0, 0, 0], ["Tc", "4b", 0.5, 0.5, 0.5], ["O", "24e", 0.2506, 0, 0]], "relaxed_in": "r²SCAN", "before_relaxation": {"source": "a calculated one from the Alexandria database", "space_group": "Fm-3m", "cell": {"a": 7.914}, "sites": [["Sr", "8c", 0.25, 0.25, 0.25], ["Ga", "4a", 0, 0, 0], ["Tc", "4b", 0.5, 0.5, 0.5], ["O", "24e", 0.2505, 0, 0]]}}, "values": {"formation_energy_eV_per_atom": -2.451, "energy_above_hull_meV_per_atom": 10, "cohesive_energy_eV_per_atom": 5.42, "band_gap_eV": 0.0, "states_at_fermi_level_per_eV_per_atom": 0.3, "unenhanced_sommerfeld_coefficient_mJ_per_K2_per_mol_of_atoms": 0.71, "density_g_per_cm3": 6.1, "volume_Å3_per_atom": 11.94, "magnetic_order": "ferromagnetic", "kind_of_order_is_decided_in_this_method": true, "net_moment_μB_per_formula_unit": 2.0, "dimensions_of_bonding": 3, "is_polar": false, "nearest_neighbours_Å": {"Tc–O": 1.95, "Ga–O": 1.96, "Sr–O": 2.76}, "neighbours": {"Sr": "12 O at 2.76 Å [SrO₁₂ cuboctahedron]", "Ga": "6 O at 1.96 Å [GaO₆ octahedron]", "Tc": "6 O at 1.95 Å [TcO₆ octahedron]", "O": "1 Tc at 1.95 Å, 1 Ga at 1.96 Å (Tc–O–Ga 180°) and 4 Sr at 2.76 Å"}, "shortest_distances_of_other_pairs_Å": {"Sr–Ga": 3.38, "Sr–Tc": 3.38, "Sr–Sr": 3.91, "Ga–Tc": 3.91}, "lowest_mixture_of_other_formulas": [{"formula": "Sr3Ga4O9", "space_group": "P-1", "share_of_atoms": 0.4, "formation_energy_eV_per_atom": -2.548, "structure_is_from": "the Materials Project"}, {"formula": "Sr3Tc2O7", "space_group": "I4/mmm", "share_of_atoms": 0.3, "formation_energy_eV_per_atom": -2.541, "structure_is_by_analogy": true}, {"formula": "SrTcO4", "space_group": "I4_1/a", "share_of_atoms": 0.3, "formation_energy_eV_per_atom": -2.267, "structure_is_from": "OQMD"}], "energy_above_that_mixture_meV_per_atom": 10}, "notes_on_the_results": {"notes": ["Through its 12 O, Sr shares faces with 6 Sr, 4 Ga and 4 Tc, and corners with 12 Sr. Through its 6 O, Ga shares faces with 8 Sr, and corners with 6 Tc. Through its 6 O, Tc shares faces with 8 Sr, and corners with 6 Ga.", "The formation energy is relative to fcc Sr (ferromagnetic in r²SCAN, unlike the real metal; the moments lower that metal by about 8 meV per Sr atom), α-Ga, hcp Tc and O₂ molecules.", "The Tc ions lie on a symmetry axis and, by a rough count from the net moment, may have their d level partly filled. Uniform strains that split it led to no clearly lower state, but no run started from a Jahn–Teller distortion that alternates from ion to ion. So r²SCAN could have missed a gap that needs such a distortion, or an order of the orbitals or charges."]}, "run_times": {"relaxation_and_ground_state": ["The learned potential PET-MAD, first guess at the structure, which DFT may not use (10 atoms): 11 s on 4 vCPUs (AMD EPYC).", "r²SCAN single point, 11 runs: from 6 s (10 atoms, 6×6×6 k-mesh, light settings) to 18 s (20 atoms, 108 k-points, spin-polarised, light settings) on 4 vCPUs (Intel Xeon), summing to 2.2 min.", "r²SCAN single point, 3 runs (spin-polarised): from 27 s (40 atoms, 128 k-points, light settings) to 42 s (40 atoms, 196 k-points) on 16 vCPUs (Intel Xeon), summing to 1.7 min.", "r²SCAN relaxation, 2 runs (spin-polarised): 15 s (10 atoms, 7×7×7 k-mesh, 5 steps) and 46 s (40 atoms, 100 k-points, 6 steps) on 16 vCPUs (Intel Xeon).", "r²SCAN single point with band energies (10 atoms, 9×9×9 k-mesh, bands at 72 k-points, spin-polarised): 11 s on 16 vCPUs (Intel Xeon).", "r²SCAN single point with band energies (10 atoms, 9×9×9 k-mesh, bands at 11 k-points, spin-polarised): 13 s on 4 vCPUs (Intel Xeon).", "Together these used 56 vCPU-minutes."]}}